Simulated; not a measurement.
{"formula": "Ag4Zn3Ga", "space_group": "P4/mmm", "property": "optical response and colour of a metal", "method": {"name": "r²SCAN", "program": "dft", "known_error": "In our tests on 21 metals, its reflectance near 633 nm missed the measured one by 4 percentage points in the median, but by 19 to 28 in copper, TiN and AuAl₂, and in an earlier test by 38 in VN."}, "notes": ["The spectrum is that of independent particles, without local fields or spin–orbit coupling. The free electrons' damping isn't calculated, but taken as 0.1 eV. The transitions between bands are smeared by 0.1 eV, and their lifetimes, which would smooth peaks and dips, are left out.", "A reflectance is a flat surface's at normal incidence, and the colour is that of its mirror reflection in daylight. They and ε are means over polarisations. The film is free-standing and has that mean ε, and the sunlight is AM1.5G. The sphere is far smaller than the wavelength, and a value for a range is a mean over photon energy. The dip is the lowest clear local minimum from 390 to 750 nm, and its place is only rough.", "r²SCAN puts the filled d bands of Ag too high, so any transitions from them begin too low, in a true metal by some tenths of an eV.", "The lowest plasmon is taken as the first energy at which ε₁ rises through zero with an ε₂ under 2, or under 5 if that zero is sharp. The strongest peak of energy loss can lie far higher. Over 8 eV ε₁ often grazes zero, so the plasmon can be many eV wide, and another zero could have counted. Its energy hasn't been tested against measurement."], "structure": {"cell": {"a": 3.074, "c": 13.43}, "sites": [["Ag", "2g", 0, 0, 0.1222], ["Ag", "2g", 0, 0, 0.3662], ["Zn", "1c", 0.5, 0.5, 0], ["Zn", "2h", 0.5, 0.5, 0.2427], ["Ga", "1d", 0.5, 0.5, 0.5]], "relaxed_in": "r²SCAN", "starting_structure": "a calculated one from the Alexandria database"}, "values": {"unscreened_plasma_energy_of_free_electrons_eV": 8.18, "least_unscreened_plasma_energy_over_polarisations_eV": 7.67, "polarisation_of_plasmon_and_onset": "none, as they are those of the mean ε", "lowest_plasmon_eV": 10.72, "interband_onset_eV": null, "reflectance_percent": {"450 nm": 73, "550 nm": 73, "633 nm": 78, "650 nm": 79}, "permittivity_at_633_nm": {"ε1": -20, "ε2": 15}, "dip_in_reflectance": {"wavelength_nm": 500, "reflectance_percent": 69}, "interband_ε2": {"0.5 eV": 71, "0.75 eV": 33, "1 eV": 22, "1.25 eV": 19, "1.5 eV": 20, "2 eV": 14, "3 eV": 7.8, "5 eV": 3.0}, "plasmonic_quality_−ε1/ε2_at_633_nm": 1.3, "colour_CIELAB": {"L*": 89, "a*": 4, "b*": 1, "C*": 4}, "sunlight_absorbed_by_an_opaque_piece_percent": 20, "daylight_through_a_10_nm_film_percent": 25, "width_of_hyperbolic_range_eV": 0.0, "absorption_of_a_small_sphere_in_water_um2_per_um3": {"400 to 700 nm": 14, "700 to 1350 nm": 2.4}, "mean_interband_ε2_from_800_to_2500_nm": 28}, "ground_state": {"method": "r²SCAN", "program": "dft", "energy_above_hull_meV_per_atom": 44, "magnetic_order": "none"}, "notes_on_the_results": {"notes": ["The free electrons' plasma energy is 8.18 eV (8.4 across c and 7.7 along c). With the transitions between bands, the lowest plasmon lies at 10.72 eV, where the mean ε₁ rises through zero and ε₂, with the free electrons' part, is 1.7.", "The mean ε₂ of the transitions between bands is already over 1 at 0.3 eV, the lowest energy that is looked at, so no onset is given. A clear window, in which it stays under 1 just above the plasmon, is looked for only where the plasmon lies under 5 eV.", "Between 0.5 and 5 eV, a small sphere of it in water absorbs with its most prominent peak at 4.60 eV, where its cross-section for each volume is 166 μm² per μm³ and ε is −3.1 + 2.3i for the polarisation that absorbs most. The sphere's plasmon needs ε₁ near −3.5 and a small ε₂."]}, "run_times": {"this_property": ["r²SCAN single point with independent-particle optics (8 atoms, 484 k-points, 242-point k-mesh for the optics, 103 bands, k·p interpolation between the k-points): 65 s on 4 vCPUs (AMD EPYC)."]}}